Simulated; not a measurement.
{"formula": "RbBaScSi3O9", "space_group": "P2_1/c", "property": "point defect", "of": {"defect": "interstitial H"}, "method": {"name": "r²SCAN supercell at one k-point, searched from several starting structures in PBEsol, corrected for its size, and set against HSE06's band edges", "program": "VASP 6.6.1, with our DFT code for the band edges and the permittivity, and pydefect 0.10.1 for the correction", "known_error": "Hydrogen's levels were 0.07 eV from measured ones on average in eight semiconductors, though in wide gaps it came out deep where a shallow state is also seen; formation energies were 0.5 eV off for Schottky and Frenkel pairs, nearly all in halides, and a like calculation of neutral oxygen vacancies was 0.8 eV off."}, "notes": ["Charges from +1 to −1 were calculated, in a supercell of 120 atoms whose images lie 12.4 Å apart. There, at one mean-value k-point, away from Γ, VASP relaxed eleven defect structures with PBEsol, and then, with r²SCAN, the best at each charge that the defect held. A relaxation stops, often at its first step in the second functional, once it is predicted to gain under 4 meV more in the first or 8 meV in the second, and that gain is counted. One that runs out of steps may have up to 50 meV left. The size correction (after Kumagai and Oba) uses a static permittivity of 8.5 to 10.1 by axis.", "Only its likeliest places were calculated, so a lower one may have been missed. Only the nearest neighbours are listed, so longer bonds may be left out. HSE06 often makes so wide a gap too narrow, by a few tenths of an eV or, in the widest, by over 2 eV, so levels may lie further from one edge or both than is given, and one just inside the true gap may be missed. The edges' error also passes into the formation energies of charged states, and of those with a shallow or localised carrier.", "The remaining notes are on the crystal's structure and ground state.", "The gap in r²SCAN is typically 20 to 30% too narrow, by our tests."], "values": {"host_band_gap_eV": 6.5, "stable_charges": [1, -1], "transition_levels": [{"charges": "+1/-1", "above_valence_band_eV": 4.24, "below_conduction_band_eV": 2.27}], "formation_energy_with_fermi_level_at_valence_band_top_eV": {"+1": -1.98, "-1": 6.49}, "formation_energy_with_fermi_level_in_mid_gap_eV": 1.27, "growth_for_these_energies": {"favours_the_defect": "most", "chemical_potentials_from_elements_at_0_K_eV": {"H": -0.71}, "in_equilibrium_with": ["H₂ gas at 1000 K and 1 bar"]}}, "structure": {"cell": {"a": 6.97, "b": 10.226, "c": 13.758, "beta": 120.36}, "sites": [["Rb", "4e", 0.1648, 0.0537, 0.4207], ["Ba", "4e", 0.1711, 0.0588, 0.9122], ["Sc", "4e", 0.4777, 0.5039, 0.7343], ["Si", "4e", 0.1155, 0.2482, 0.6229], ["Si", "4e", 0.2503, 0.7465, 0.816], ["Si", "4e", 0.3698, 0.7357, 0.058], ["O", "4e", 0.0092, 0.2478, 0.2067], ["O", "4e", 0.0998, 0.7149, 0.0048], ["O", "4e", 0.1939, 0.1072, 0.1107], ["O", "4e", 0.2408, 0.6297, 0.7364], ["O", "4e", 0.2793, 0.1275, 0.6536], ["O", "4e", 0.3014, 0.6069, 0.295], ["O", "4e", 0.4097, 0.706, 0.9498], ["O", "4e", 0.44, 0.6132, 0.5899], ["O", "4e", 0.4945, 0.1252, 0.352]], "relaxed_in": "r²SCAN", "starting_structure": "a measured one from the Crystallography Open Database"}, "ground_state": {"method": "r²SCAN", "program": "our DFT code", "energy_above_hull_meV_per_atom": 0, "magnetic_order": "none"}, "notes_on_the_results": {"notes": ["Aligned by the mean electrostatic potential, HSE06's valence-band top lies 0.80 eV below r²SCAN's, and its conduction-band bottom 0.24 eV above r²SCAN's, whose gap is 5.46 eV with the supercell's settings. Unless it is said below, a deep level stays put while those edges move, so its depth changes by that edge's shift.", "The level (+1/−1) takes more than one electron at once (negative U), and there the charge 0 lies 1.06 eV higher.", "At a charge of +1, it has 1 O at 0.99 Å. At a charge of −1, it has 1 Si at 1.59 Å.", "With the Fermi level at the valence-band top, the formation energy is 3.31 eV at a charge of 0. By these runs that charge is never stable.", "H₂ is taken as no richer than at 1000 K and 1 bar, and all else is at 0 K. Steam and hydrogen's other gaseous compounds are counted only as solids at 0 K, so in a crystal that hydrogen reduces easily the true formation energy is higher. With the Fermi level less than 1.98 eV above the valence-band top, or less than 0.01 eV below the conduction-band bottom, its energy is below zero, so it would form until it had pushed the Fermi level back."]}, "run_times": {"this_property": ["Our DFT code, r²SCAN single point (60 atoms, 12 k-points): 15 s on 16 vCPUs (Intel Xeon).", "Our DFT code, HSE06 single point with band energies (60 atoms, 8 k-points, bands at 1 k-point): 5.2 min on 32 vCPUs (Intel Xeon).", "Our DFT code, r²SCAN single point with band energies (60 atoms, 36 k-points, bands at 4 k-points): 16 s on 16 vCPUs (AMD EPYC).", "Our DFT code, r²SCAN DFPT Γ-point phonons, permittivity and Born charges with their ground state (60 atoms, 12 k-points, further k-points of its own for the field's response): 4.9 min on 16 vCPUs (Intel Xeon).", "pydefect, finite-size charge corrections, 11 runs: 2 s each on 4 vCPUs (Intel Xeon), summing to 22 s.", "Its runs, timed or not, include those on the perfect crystal, and any on an element, but not those behind its hull of competing phases."]}}